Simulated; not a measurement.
{"formula": "Co5In", "space_group": "Cmmm", "property": "Bader charges", "method": {"name": "r²SCAN, with Bader's analysis of the density", "program": "our DFT code", "known_error": "In our tests on over 100 crystals, our DFT code's and VASP's mean charges of an element differed by 0.01 e in the median, and by about 0.3 e at most, in perchlorates, where our DFT code's match a calculation with all the electrons."}, "notes": ["Sites are numbered by element in the order of the structure's list, and are given only where an element's atoms differ by 0.05 e or more.", "A Bader charge is not an oxidation state: in a salt it's usually smaller, and in an alloy it also counts how the atoms share the space.", "Our own script averages the atoms' charges, and gives any maximum of the density on a bond between two like atoms of a non-metal or metalloid to those atoms.", "Electrons between the atoms, as in an electride, count as an atom's unless the density has a maximum there.", "The remaining notes are on the crystal's structure and ground state.", "r²SCAN puts the magnetic metals Cr, Fe and Co too low in energy beside many of their compounds, so one that has been made can seem unstable, most of all where that element is among its competing phases.", "r²SCAN can give a metal moments that are too large, or that the real one lacks, and can choose the wrong order."], "caution": "The crystal's structure or ground state is in some doubt; see the notes after the results.", "structure": {"cell": {"a": 4.058, "b": 9.183, "c": 4.048}, "sites": [["Co", "2a", 0, 0, 0], ["Co", "4i", 0, 0.3172, 0], ["Co", "4j", 0, 0.1799, 0.5], ["In", "2c", 0.5, 0, 0.5]], "relaxed_in": "r²SCAN", "starting_structure": "a calculated one from the Alexandria database"}, "values": {"mean_charges_e": {"Co": -0.05, "In": 0.24}, "charges_of_unlike_sites_e": {"Co1": 0.02, "Co2": -0.06, "Co3": -0.07}, "mean_basin_volumes_Å3": {"Co": 12.0, "In": 15.4}}, "ground_state": {"method": "r²SCAN", "program": "our DFT code", "energy_above_hull_meV_per_atom": 138, "magnetic_order": "ferromagnetic"}, "notes_on_the_results": {"notes": ["The remaining notes are on the crystal's structure and ground state.", "The crystal's relaxation moved far from the starting structure."]}, "run_times": {"this_property": ["Our DFT code, r²SCAN single point with Bader charges (6 atoms, 1,152 k-points, spin-polarised): 1.9 min on 4 vCPUs (Intel Xeon)."]}}